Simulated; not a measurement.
{"material": "amorphous SiO₂/largely crystalline HfO₂ with an oxide layer of 50% Ca and 50% Ga", "family": "dipole layers between amorphous silica and largely crystalline hafnia", "design": {"dopant": "Ca", "codopant": "Ga", "share": 50}, "added_cations_1e14_per_cm2": {"Ca": 3.63, "Ga": 3.63}, "method": "Learned potentials made this structure. NEP89 quenched the two films, and PET-MAD relaxed them, and then, with every mass set to 25 u, melted the middle of the stack at 5000 K, held it at 3200 K for 4.5 ps, cooled it to 1400 K in 9 ps and then to 100 K, and relaxed it. r²SCAN at 500 eV (PAW, Γ point, dipole correction) then relaxed it for up to 12 steps, towards 0.12 eV/Å. Atoms tagged 0 stayed where the potentials put them, and those tagged 2 moved as one body. The undoped stacks' and crystalline oxides' values were calculated beforehand in the DFT code, with the same PAW files. A threshold shift is the vacuum step of a blank, which is the same stack with a layer of HfO₂, less this stack's.", "check_against_measurements": "This method missed its check: for six elements, differences between mean shifts were 0.32 V off, where 0.25 was allowed and predicting no change gives 0.44. That supports a large change's direction, and not its size. The other quantities are unchecked. No measured shift was compared for Ca. No measured shift was compared for Ga.", "limits": "There is no silicon channel, gate metal or fixed charge, and the layer was put at the interface by hand. The potentials have no explicit long-range electrostatics. PET-MAD's energies favour large dipoles more than r²SCAN's do, so it probably exaggerates differences between layers. The slab's free faces can set its gap. The melt's height is fixed by an assumed volume for each oxide, which the added thickness mostly repeats.", "note": "This is one small glass. Its step scatters from glass to glass by 0.6 to 1.2 V, depending on the layer, so only the mean of many is a prediction. A state's shares are as the DFT code divides it among the atoms, and another division would give other shares.", "zero_of_the_shifts": "The blank only adds HfO₂ to HfO₂, which should shift nothing, yet its vacuum step lies 0.26 ± 0.05 V from that of the stack with no layer, for an unknown cause. So the zero of these shifts is unsure by about that much, and those from the blank were mostly more negative than the measured ones.", "threshold_shift_of_all_cells_V": {"mean": -0.454, "standard_error": 0.081, "cells": 127, "mean_from_the_stack_with_no_layer": -0.193}, "r2SCAN": {"vacuum_step_hafnia_less_silica_eV": -0.325, "slab_gap_eV": 3.224, "highest_filled_state_shares": {"O": 0.95, "Si": 0.03, "Hf": 0.0, "Ga": 0.01, "Ca": 0.02}, "lowest_empty_state_shares": {"O": 0.52, "Si": 0.46, "Hf": 0.0, "Ga": 0.01, "Ca": 0.01}, "threshold_shift_V": -0.965, "largest_force_left_eV_per_angstrom": 0.072, "dopants": {"Ca": {"effective_coordination_number": 4.01, "oxygen_bond_angstrom": 2.277, "share_of_its_oxygens_on_Si": 0.94, "share_of_its_oxygens_on_Hf": 0.06}, "Ga": {"effective_coordination_number": 4.21, "oxygen_bond_angstrom": 1.862, "share_of_its_oxygens_on_Si": 0.62, "share_of_its_oxygens_on_Hf": 0.5}}, "Si_O_Si_bridges": 39, "oxygens_on_one_Si": 17, "O_O_bonds": 0}, "structure_from_the_learned_potentials": {"cell_angstrom": [10.5, 10.5, 28.0], "elements": "O O O Si O Si Si Si Si O O O Si O O Si O O Si O Si O O Si O Si O Si O Si O O O O O Si O O Si O Si O O O O O O Si O O O O O O O Si O Si Si Si Si O Si O O O O O Si O O O O Hf O Hf Hf O O O O O O O O O Hf Hf O O O Hf O Hf O O O O Hf O Hf O O O Hf O Hf Hf O O O O Hf Hf Hf O Hf Hf O Hf O O O Hf Hf Hf O O O Hf O Hf O O O O O O O O Hf O O O O O Ga O O O Ca Ga O Ga Ca O O Ca Ca O O Ga", "tags": "101001111001011111000011000010001111110101010010000100011110101101010100221221221222211121211122222122112111212212211112111122121221112121111222111111111111111111", "positions_angstrom": [[2.859, 5.314, 9.901], [8.64, 5.703, 7.323], [2.232, 9.724, 8.946], [5.654, 4.928, 6.514], [6.681, 10.021, 8.623], [5.905, 0.925, 9.002], [7.883, 2.83, 14.341], [3.608, 3.564, 12.834], [1.62, 4.809, 9.064], [6.353, 4.644, 7.96], [8.553, 8.902, 7.205], [0.151, 0.526, 13.977], [1.719, 0.686, 8.304], [9.264, 2.461, 11.041], [5.631, 6.687, 11.249], [9.362, 9.382, 11.39], [4.451, 0.715, 9.646], [0.428, 9.602, 11.74], [2.967, 1.622, 5.735], [2.766, 3.223, 5.424], [8.082, 9.222, 8.702], [2.188, 3.916, 7.793], [7.289, 7.882, 9.439], [1.253, 10.363, 12.93], [8.873, 7.211, 5.176], [7.969, 4.474, 8.17], [9.904, 9.843, 5.164], [2.728, 4.519, 6.378], [8.143, 1.434, 15.294], [0.227, 0.651, 5.705], [0.451, 7.987, 6.546], [4.494, 1.259, 5.242], [9.856, 4.869, 11.883], [8.417, 0.15, 11.91], [8.259, 4.489, 9.728], [3.257, 8.563, 8.805], [1.628, 1.556, 9.612], [3.488, 7.249, 12.885], [8.563, 2.838, 5.782], [2.274, 9.406, 13.695], [8.208, 5.837, 5.752], [6.89, 1.683, 10.131], [2.876, 1.287, 7.329], [7.357, 2.278, 12.836], [8.455, 3.114, 7.396], [5.592, 3.574, 5.648], [2.14, 4.055, 13.063], [9.53, 8.482, 5.992], [0.432, 0.506, 7.321], [6.58, 5.996, 5.705], [1.726, 0.815, 5.043], [9.266, 9.56, 9.733], [4.114, 5.325, 6.639], [0.811, 6.047, 8.332], [7.326, 1.817, 5.367], [6.004, 8.108, 10.44], [1.151, 7.086, 14.26], [2.515, 7.841, 14.093], [4.875, 6.46, 12.735], [1.43, 6.865, 7.08], [7.909, 1.641, 11.449], [1.761, 5.754, 5.929], [9.589, 4.029, 10.601], [0.395, 3.947, 9.669], [8.563, 4.352, 5.097], [4.688, 4.858, 12.643], [5.712, 1.647, 7.481], [4.607, 8.215, 9.456], [5.797, 2.002, 5.91], [8.82, 8.108, 12.182], [2.737, 7.598, 7.71], [9.898, 2.016, 5.401], [8.286, 3.126, 21.144], [9.76, 10.125, 22.528], [1.596, 6.598, 17.337], [9.761, 3.125, 22.528], [1.922, 8.375, 21.425], [4.352, 1.356, 19.176], [0.556, 4.873, 22.896], [3.035, 6.625, 21.14], [9.158, 6.529, 17.212], [5.756, 6.627, 20.947], [8.614, 1.376, 22.957], [3.363, 4.875, 22.955], [8.284, 6.628, 21.144], [4.179, 2.586, 13.989], [5.515, 3.043, 18.832], [2.953, 8.456, 17.602], [0.555, 8.376, 22.899], [6.927, 8.297, 19.201], [5.755, 10.125, 20.947], [5.571, 10.106, 18.829], [4.443, 2.639, 17.007], [0.211, 6.662, 18.775], [0.509, 3.124, 20.94], [5.804, 1.375, 22.904], [3.038, 3.125, 21.14], [8.615, 8.377, 22.957], [4.509, 3.124, 22.53], [6.997, 10.164, 17.374], [7.173, 1.376, 21.432], [3.362, 1.376, 22.954], [4.392, 4.739, 18.881], [9.206, 3.71, 14.29], [7.174, 4.876, 21.43], [4.182, 10.124, 17.292], [5.558, 6.707, 18.863], [0.285, 10.154, 18.765], [0.506, 10.124, 20.941], [6.944, 5.043, 19.211], [0.507, 6.626, 20.942], [8.616, 4.878, 22.956], [8.138, 8.411, 17.26], [7.171, 8.377, 21.434], [1.925, 4.874, 21.425], [1.697, 10.173, 17.303], [2.889, 4.971, 17.53], [2.997, 1.304, 17.68], [6.987, 3.124, 17.495], [4.506, 10.125, 22.531], [1.624, 8.395, 19.247], [9.642, 1.365, 19.06], [1.659, 4.876, 19.274], [8.291, 4.755, 17.665], [1.923, 1.376, 21.424], [9.76, 6.626, 22.528], [9.663, 4.866, 19.11], [5.804, 4.874, 22.901], [4.072, 6.731, 17.504], [4.507, 6.624, 22.531], [5.759, 3.124, 20.946], [8.19, 1.43, 17.607], [6.71, 3.72, 15.002], [6.908, 1.348, 19.299], [3.362, 8.375, 22.953], [4.366, 8.445, 19.154], [0.555, 1.376, 22.896], [1.667, 1.374, 19.275], [4.147, 5.016, 15.758], [1.866, 3.119, 17.354], [0.372, 3.123, 18.809], [3.034, 10.126, 21.141], [8.284, 10.126, 21.144], [5.803, 8.375, 22.906], [6.512, 6.959, 16.922], [5.823, 6.933, 13.988], [9.367, 10.467, 15.154], [9.552, 10.364, 17.017], [8.441, 8.852, 15.227], [6.011, 9.26, 11.492], [7.05, 8.912, 13.381], [4.973, 3.39, 15.374], [9.617, 8.456, 18.746], [3.073, 1.431, 10.742], [0.374, 2.906, 13.053], [3.491, 7.932, 15.449], [3.94, 2.903, 11.34], [4.868, 4.627, 10.219], [9.804, 6.314, 13.481], [9.478, 3.149, 17.29], [2.065, 1.086, 12.27], [4.986, 6.699, 15.706]]}, "structure_after_r2SCAN": {"cell_angstrom": [10.5, 10.5, 28.0], "elements": "O O O Si O Si Si Si Si O O O Si O O Si O O Si O Si O O Si O Si O Si O Si O O O O O Si O O Si O Si O O O O O O Si O O O O O O O Si O Si Si Si Si O Si O O O O O Si O O O O Hf O Hf Hf O O O O O O O O O Hf Hf O O O Hf O Hf O O O O Hf O Hf O O O Hf O Hf Hf O O O O Hf Hf Hf O Hf Hf O Hf O O O Hf Hf Hf O O O Hf O Hf O O O O O O O O Hf O O O O O Ga O O O Ca Ga O Ga Ca O O Ca Ca O O Ga", "tags": "101001111001011111000011000010001111110101010010000100011110101101010100221221221222211121211122222122112111212212211112111122121221112121111222111111111111111111", "positions_angstrom": [[2.898, 5.396, 9.846], [8.64, 5.703, 7.323], [2.248, 9.732, 8.936], [5.654, 4.928, 6.514], [6.681, 10.021, 8.623], [5.937, 0.943, 8.998], [7.996, 3.02, 14.204], [3.715, 3.659, 12.732], [1.653, 4.836, 9.057], [6.353, 4.644, 7.96], [8.553, 8.902, 7.205], [0.287, 0.68, 13.88], [1.719, 0.686, 8.304], [9.329, 2.539, 11.008], [5.674, 6.731, 11.119], [9.402, 9.498, 11.347], [4.492, 0.75, 9.651], [0.466, 9.76, 11.654], [2.967, 1.622, 5.735], [2.766, 3.223, 5.424], [8.082, 9.222, 8.702], [2.188, 3.916, 7.793], [7.338, 7.87, 9.386], [1.341, 10.508, 12.812], [8.873, 7.211, 5.176], [7.969, 4.474, 8.17], [9.904, 9.843, 5.164], [2.728, 4.519, 6.378], [8.259, 1.622, 15.13], [0.227, 0.651, 5.705], [0.451, 7.987, 6.546], [4.494, 1.259, 5.242], [9.92, 5.011, 11.81], [8.448, 0.257, 11.889], [8.285, 4.523, 9.716], [3.265, 8.566, 8.793], [1.635, 1.587, 9.586], [3.553, 7.309, 12.725], [8.563, 2.838, 5.782], [2.428, 9.542, 13.464], [8.208, 5.837, 5.752], [6.947, 1.735, 10.076], [2.876, 1.287, 7.329], [7.403, 2.452, 12.733], [8.455, 3.114, 7.396], [5.592, 3.574, 5.648], [2.277, 4.197, 13.022], [9.53, 8.482, 5.992], [0.432, 0.506, 7.321], [6.58, 5.996, 5.705], [1.726, 0.815, 5.043], [9.264, 9.64, 9.698], [4.114, 5.325, 6.639], [0.811, 6.047, 8.332], [7.326, 1.817, 5.367], [6.038, 8.151, 10.347], [1.226, 7.294, 14.129], [2.618, 7.983, 13.917], [4.953, 6.538, 12.611], [1.43, 6.865, 7.08], [7.962, 1.742, 11.393], [1.761, 5.754, 5.929], [9.636, 4.106, 10.58], [0.453, 3.965, 9.678], [8.563, 4.352, 5.097], [4.809, 4.932, 12.534], [5.712, 1.647, 7.481], [4.665, 8.258, 9.347], [5.797, 2.002, 5.91], [8.854, 8.223, 12.119], [2.737, 7.598, 7.71], [9.898, 2.016, 5.401], [8.485, 3.335, 20.908], [9.959, 10.334, 22.292], [1.769, 6.782, 17.106], [9.961, 3.334, 22.292], [2.122, 8.584, 21.189], [4.53, 1.551, 18.953], [0.755, 5.082, 22.66], [3.235, 6.834, 20.904], [9.34, 6.72, 16.974], [5.956, 6.836, 20.71], [8.814, 1.585, 22.721], [3.563, 5.084, 22.718], [8.483, 6.837, 20.908], [4.328, 2.668, 13.852], [5.698, 3.239, 18.611], [3.136, 8.665, 17.378], [0.754, 8.585, 22.663], [7.118, 8.489, 18.968], [5.955, 10.334, 20.711], [5.746, 10.312, 18.598], [4.635, 2.831, 16.805], [0.398, 6.86, 18.544], [0.708, 3.333, 20.704], [6.003, 1.584, 22.667], [3.237, 3.334, 20.904], [8.814, 8.586, 22.721], [4.709, 3.333, 22.294], [7.18, 10.364, 17.168], [7.372, 1.585, 21.196], [3.562, 1.585, 22.718], [4.584, 4.936, 18.643], [9.323, 3.89, 14.164], [7.374, 5.085, 21.194], [4.371, 10.326, 17.047], [5.736, 6.897, 18.641], [0.475, 10.352, 18.541], [0.706, 10.333, 20.705], [7.139, 5.258, 18.981], [0.706, 6.835, 20.706], [8.815, 5.087, 22.72], [8.306, 8.589, 17.078], [7.37, 8.586, 21.198], [2.124, 5.082, 21.189], [1.875, 10.37, 17.07], [3.054, 5.164, 17.312], [3.183, 1.497, 17.448], [7.18, 3.325, 17.286], [4.706, 10.334, 22.295], [1.811, 8.595, 19.011], [9.834, 1.565, 18.855], [1.851, 5.077, 19.043], [8.486, 4.948, 17.448], [2.123, 1.584, 21.188], [9.959, 6.835, 22.292], [9.858, 5.063, 18.881], [6.004, 5.083, 22.665], [4.24, 6.92, 17.291], [4.707, 6.833, 22.295], [5.958, 3.333, 20.71], [8.376, 1.631, 17.418], [6.842, 3.954, 14.827], [7.088, 1.553, 19.073], [3.561, 8.584, 22.716], [4.553, 8.646, 18.914], [0.754, 1.585, 22.66], [1.859, 1.574, 19.036], [4.28, 5.199, 15.527], [2.049, 3.316, 17.116], [0.564, 3.317, 18.576], [3.234, 10.334, 20.905], [8.483, 10.335, 20.908], [6.002, 8.584, 22.67], [6.673, 7.156, 16.699], [5.929, 7.069, 13.806], [9.454, 10.635, 14.981], [9.721, 10.556, 16.82], [8.553, 9.025, 15.041], [6.052, 9.311, 11.384], [7.072, 9.089, 13.292], [5.12, 3.577, 15.181], [9.805, 8.65, 18.524], [3.124, 1.532, 10.662], [0.521, 3.047, 13.004], [3.625, 8.105, 15.242], [3.989, 3.019, 11.22], [4.917, 4.71, 10.12], [9.87, 6.466, 13.418], [9.671, 3.338, 17.068], [2.126, 1.262, 12.19], [5.13, 6.874, 15.525]]}, "run_times": ["melt and quench of 2 cells with the learned potential PET-MAD, 64 runs (162 atoms): 1,924 to 5,153 s each on 4 vCPUs (AMD EPYC, Intel Xeon).", "r²SCAN relaxation, 127 runs (162 atoms): 104 to 951 s each on 16 vCPUs (AMD EPYC, Intel Xeon).", "HSE06 single point, 4 runs (162 atoms): 453 to 1,264 s each on 16 vCPUs (AMD EPYC, Intel Xeon)."]}